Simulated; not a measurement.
{"formula": "Ti3Cu2Ga4", "space_group": "C2/m", "property": "plasma frequency and Fermi velocity", "method": {"name": "r²SCAN", "program": "The DFT code and BoltzTraP2 26.3.1", "known_error": "In our tests on 28 metals, its plasma frequencies missed the measured ones by 13% in the median and were mostly too high, most of all in the magnets Fe and FeSn, at 1.7 and 2.6 times the measured."}, "notes": ["BoltzTraP2 interpolated the bands from 457 irreducible k-points. The sums over the Fermi surface are at 300 K, without spin–orbit coupling. The plasma frequency is Drude's, unscreened. All electrons are taken to have one mean free path λ, which isn't calculated. Correlations that make electrons heavier are left out."], "structure": {"cell": {"a": 9.299, "b": 4.17, "c": 7.785, "beta": 119.12}, "sites": [["Ti", "2a", 0, 0, 0], ["Ti", "4i", 0.3366, 0, 0.3305], ["Cu", "4i", 0.3885, 0, 0.7194], ["Ga", "4i", 0.0685, 0, 0.396], ["Ga", "4i", 0.2897, 0, 0.9478]], "relaxed_in": "r²SCAN", "starting_structure": "a calculated one from the Alexandria database"}, "values": {"plasma_frequency_eV": 3.09, "rms_fermi_velocity_1e5_m_per_s": 3.42, "resistivity_times_mean_free_path_1e-16_ohm_m2": 19.0, "lowest_plasma_frequency_eV": 2.24, "highest_plasma_frequency_eV": 4.25, "resistivity_times_mean_free_path_along_best_axis_1e-16_ohm_m2": 11.5, "resistivity_times_mean_free_path_along_worst_axis_1e-16_ohm_m2": 31.1}, "ground_state": {"method": "r²SCAN", "program": "dft", "energy_above_hull_meV_per_atom": 7, "magnetic_order": "none"}, "notes_on_the_results": {"notes": ["The plasma frequency is 4.25 eV along [101], 2.34 along b and 2.24 at 11° from [10−1], with a root mean square of 3.09. On their own k-mesh, these sums have 0.46 states per eV and atom at the Fermi level.", "The resistivity times λ is 11.5 × 10⁻¹⁶ Ω m² along [101], 26.1 along b and 31.1 at 11° from [10−1], with a harmonic mean of 19.0."]}, "run_times": {"this_property": ["r²SCAN single point with band energies, 3 runs (9 atoms, 375 k-points): from 11 s (bands at 163 k-points) to 14 s (bands at 320 k-points) on 16 vCPUs (AMD EPYC), summing to 37 s.", "BoltzTraP2, band interpolation and Boltzmann transport, 2 runs (9 atoms, 6 bands): 4 s (163 irreducible k-points) and 4 s (457 irreducible k-points) on 4 vCPUs (AMD EPYC).", "Together these used 10 vCPU-minutes."]}}